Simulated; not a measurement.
{"formula": "Cu2Ge", "space_group": "I4/mmm", "property": "relaxed structure and formation energy", "method": {"name": "r²SCAN", "program": "dft", "known_error": "On alloys and other crystals with few anions or none in our tests, it missed measured formation enthalpies by 0.05 eV per atom and volumes by 1.5% on average. Its competing phases and elements may have used any of our builds. Put on one zero, their energies agreed within 0.13 meV per atom in nine of ten, but about one magnetic run in fifty ended in another state."}, "notes": ["A learned potential took the relaxation's first steps, and DFT finished it. No distortion of lower symmetry was looked for, except any that an order of spins or orbitals brings, so the crystal may be unstable against one.", "The hull is built from a list of measured and predicted phases of these elements, in the same method. Most of those were relaxed by a learned potential and then loosely by DFT, which in a few left the potential's cell as it was.", "In our tests the cohesive energies of 22 transition metals missed by 0.4 eV per atom on average, and a compound carries its elements' errors in proportion.", "The states at the Fermi level are averaged over about 0.1 eV.", "The formation energy is relative to fcc Cu and diamond Ge."], "caution": "Some of these results are doubtful; see the notes after them.", "values": {"formation_energy_eV_per_atom": 0.116, "energy_above_hull_meV_per_atom": 116, "cohesive_energy_eV_per_atom": 3.77, "band_gap_eV": 0.0, "states_at_fermi_level_per_eV_per_atom": 0.29, "unenhanced_sommerfeld_coefficient_mJ_per_K2_per_mol_of_atoms": 0.68, "density_g_per_cm3": 8.39, "volume_Å3_per_atom": 13.18, "magnetic_order": "none", "dimensions_of_bonding": 3, "is_polar": false, "nearest_neighbours_Å": {"Cu–Ge": 2.49}, "neighbours": {"Cu": "5 Ge (1 at 2.49 and 4 at 2.62 Å) and 5 Cu (1 at 2.56 and 4 at 2.59 Å)", "Ge": "10 Cu (2 at 2.49 and 8 at 2.62 Å)"}, "shortest_distances_of_other_pairs_Å": {"Ge–Ge": 3.24}, "lowest_mixture_of_other_formulas": [{"formula": "Cu", "share_of_atoms": 0.667}, {"formula": "Ge", "share_of_atoms": 0.333}], "energy_above_that_mixture_meV_per_atom": 116}, "structure": {"cell": {"a": 3.237, "c": 7.543}, "sites": [["Cu", "4e", 0, 0, 0.3301], ["Ge", "2a", 0, 0, 0]], "relaxed_in": "r²SCAN", "before_relaxation": {"source": "a calculated one from the Alexandria database", "space_group": "I4/mmm", "cell": {"a": 3.272, "c": 7.618}, "sites": [["Cu", "4e", 0, 0, 0.3305], ["Ge", "2a", 0, 0, 0]]}}, "notes_on_the_results": {"notes": ["In a separate calculation of its elastic constants at 0 K, a strain lowered the structure's energy, so it came out mechanically unstable. These values are for it undistorted.", "Another structure of this formula, one from Alexandria in space group P4/nmm, lies 35 meV per atom below the crystal. That structure has a formation energy of 0.081 eV per atom and 13.6 Å³ per atom, and is listed with 6 atoms in its primitive cell. On its own mesh of k-points, that structure's gap is zero in r²SCAN.", "No lower state came from starting with parallel spins."]}, "run_times": {"relaxation_and_ground_state": ["The learned potential PET-MAD, first guess at the structure, which DFT may not use (3 atoms): 12 s on 4 vCPUs (AMD EPYC).", "r²SCAN single point, 4 runs (3 atoms): from 4 s (200 k-points, spin-polarised) to 8 s (864 k-points, spin-polarised, light settings) on 4 vCPUs (AMD EPYC), summing to 26 s.", "r²SCAN relaxation (3 atoms, 972 k-points, 6 steps): 11 s on 4 vCPUs (AMD EPYC).", "r²SCAN relaxation (3 atoms, 5,400 k-points, 7 steps): 13 s on 16 vCPUs (AMD EPYC).", "r²SCAN single point with band energies (3 atoms, 1,152 k-points, bands at 399 k-points): 10 s on 4 vCPUs (AMD EPYC).", "Together these used 7.4 vCPU-minutes."]}}